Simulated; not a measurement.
{"formula": "K2EuGeSe5", "space_group": "P2_1/c", "property": "relaxed structure and ground state", "method": {"name": "B3LYP", "program": "our DFT code", "in_general": "The crystal is relaxed with density functional theory in our DFT code, a plane-wave PAW code, using B3LYP, a hybrid functional that was fitted to molecules, with a fifth of exact exchange, with spin. DFT starts from a learned potential's guess (PET-MAD or PET-OMat) where that lies near the starting structure, and from the starting structure too where the guess goes far. A few collinear magnetic orders are tried wherever a moment survives, and the relaxation keeps the starting symmetry unless such an order lowers it. All this is at 0 K, for perfectly ordered crystals, without zero-point energy, spin–orbit coupling, a Hubbard U or long-range dispersion forces. Here r²SCAN relaxes each crystal first and searches its magnetic orders. B3LYP then relaxes it again on a coarser k-mesh, and its energy is corrected to the usual mesh by the change that r²SCAN shows between the two. In HSE06, where we tested it, that leaves an error of about 2 meV per atom in an insulator, and up to 20 in a metal. Where both functionals give a crystal no moments and a gap of over 0.15 eV, and r²SCAN shows that the coarser mesh displaces its structure, that is corrected in the same way.", "caveats": ["With divalent europium a hybrid's gap can depend on the code. In HSE06, on the same structures of 18 such crystals, VASP's gap was 6 to about 75% narrower than that of our DFT code, with a median of 13%. The difference was mostly about 0.2 eV, so it matters most in narrow gaps. Our DFT code is probably nearer to HSE06's own result, since its all-electron and PAW gaps agreed within 3% in three such crystals, though no independent code has confirmed that."]}, "notes": ["Eu's 4f electrons are in the valence. Functionals often place such levels poorly, and we haven't tested B3LYP on them."], "values": {"volume_Å3_per_atom": 32.09, "density_g_per_cm3": 4.01, "formation_energy_eV_per_atom": -1.173, "band_gap_eV": 2.0, "least_direct_gap_eV": 2.0, "magnetic_order": "ferromagnetic", "net_spin_moment_μB_per_formula_unit": 7.0, "largest_atomic_spin_moment_μB": 6.93}, "structure": {"cell": {"a": 12.177, "b": 10.349, "c": 9.17, "beta": 90.92}, "sites": [["K", "4e", 0.0374, 0.2043, 0.0249], ["K", "4e", 0.2081, 0.5473, 0.8805], ["Eu", "4e", 0.4723, 0.2138, 0.1314], ["Ge", "4e", 0.2507, 0.0276, 0.7986], ["Se", "4e", 0.071, 0.5025, 0.1992], ["Se", "4e", 0.2453, 0.633, 0.4945], ["Se", "4e", 0.2839, 0.2386, 0.8891], ["Se", "4e", 0.4005, 0.5182, 0.1447], ["Se", "4e", 0.4059, 0.5823, 0.6474]], "relaxed_in": "B3LYP", "starting_structure": "a measured one from the Crystallography Open Database", "before_relaxation": {"space_group": "P2_1/c", "cell": {"a": 11.806, "b": 9.963, "c": 8.946, "beta": 91.19}, "sites": [["K", "4e", 0.0559, 0.1995, 0.0395], ["K", "4e", 0.1978, 0.5559, 0.8743], ["Eu", "4e", 0.4837, 0.2306, 0.1053], ["Ge", "4e", 0.253, 0.0207, 0.7908], ["Se", "4e", 0.0697, 0.5143, 0.1945], ["Se", "4e", 0.2468, 0.6306, 0.5004], ["Se", "4e", 0.2878, 0.2446, 0.8572], ["Se", "4e", 0.4037, 0.5381, 0.1352], ["Se", "4e", 0.4079, 0.566, 0.6589]]}}, "measured": ["Measured at 167 K: a = 11.806 Å, b = 9.963 Å, c = 8.946 Å and β = 91.19° (Evenson and Dorhout, Inorganic Chemistry, 2001; COD 4319633). The relaxed volume is 9.8% larger. In the measured cell, the relaxed fractional coordinates put the farthest atom 0.32 Å from its measured place."], "notes_on_the_results": {"notes": ["Relaxed K₂EuGeSe₅: space group P2_1/c, 36 atoms in the primitive cell, 32.09 Å³ per atom, 4.01 g/cm³", "Neighbours: K1 has 6 Se at 3.29 to 3.88 Å and 1 Ge at 3.82 Å [1 more Se at 4.32 Å]. K2 has 7 Se at 3.27 to 3.68 Å. Eu has 9 Se at 3.17 to 4.08 Å [1 more Se at 4.69 Å]. Ge has 4 Se (2 at 2.37, 1 at 2.38 and 1 at 2.45 Å) [GeSe₄ tetrahedron, angles 99 to 117°]. Se1 has 1 Ge at 2.38 Å and 6 K at 3.42 to 3.88 Å. Se2 has 1 Se at 2.45 Å, 1 Ge at 2.45 Å (Se–Se–Ge 104°), 3 K (1 at 3.50, 1 at 3.52 and 1 at 3.68 Å) and 1 Eu at 3.74 Å. Se3 has 1 Ge at 2.37 Å, 2 Eu at 3.18 and 3.36 Å and 2 K at 3.29 and 3.33 Å. Se4 has 1 Ge at 2.37 Å, 3 Eu (1 at 3.26, 1 at 3.27 and 1 at 4.08 Å) and 1 K at 3.36 Å. Se5 has 1 Se at 2.45 Å, 3 Eu (1 at 3.17 and 2 at 3.27 Å) and 1 K at 3.27 Å.", "DFT ends in this structure both from the starting structure and from a learned potential's guess. Those two relaxations were in r²SCAN, from whose result B3LYP went on.", "Formation energy: −1.173 eV per atom, from bcc K (space group Im-3m), distorted bcc Eu (space group Cmme, antiferromagnetic in the lowest state that our search found in B3LYP), Ge (space group Fd-3m) and trigonal Se (space group P3_121).", "Magnetism: ferromagnetic, with a net moment of 7.00 μB per formula unit (μ₀M = 0.282 T). The moments within atomic spheres, whose radii are about 0.4 of each atom's shortest bond and so grow with it, are Eu 6.93 μB. This order is the lowest that a search in r²SCAN found from 13 collinear starts. B3LYP didn't give both parallel and opposed spins in states that can be compared, so no energy between orders is given. In r²SCAN itself, the best order with opposed spins lies within 0.1 meV per Eu of parallel spins.", "r²SCAN had relaxed the crystal to 29.21 Å³ per atom.", "Band gap (B3LYP): 2.00 eV, direct, at a point near k = (0.21, 0, 0.25). Both edges belong to the majority spin. The valence bands are as high at Γ, to within 0.01 eV. On this structure r²SCAN's gap is 0.29 eV, and direct. Here k is in the reciprocal axes of the conventional cell."]}, "run_times": {"this_calculation": ["The learned potential PET-OMat, first guess at the structure, which DFT may not use (36 atoms): 11 s on 4 vCPUs (Intel Xeon).", "Our DFT code, r²SCAN single point, 25 runs (spin-polarised): from 14 s (36 atoms, 12 k-points, light settings) to 3.8 min (72 atoms, 24 k-points) on 16 vCPUs, summing to 28 min.", "Our DFT code, r²SCAN single point (36 atoms, 2 k-points, spin-polarised): 29 s on 4 vCPUs (AMD EPYC).", "Our DFT code, r²SCAN relaxation, 2 runs (36 atoms, spin-polarised): 83 s (12 k-points, 9 steps) and 3.1 min (24 k-points, 10 steps) on 16 vCPUs.", "Our DFT code, B3LYP single point (36 atoms, 2 k-points, spin-polarised): 70 s on 16 vCPUs (Intel Xeon).", "Our DFT code, B3LYP single point (36 atoms, 4 k-points, spin-polarised): 57 s on 32 vCPUs (Intel Xeon).", "Our DFT code, PBEsol+U single point (36 atoms, 4 k-points, spin-polarised): 95 s on 4 vCPUs (Intel Xeon).", "Our DFT code, B3LYP single point (36 atoms, 2 k-points, spin-polarised): 14 min on 16 vCPUs (Intel Xeon).", "Our DFT code, B3LYP relaxation (36 atoms, 2 k-points, spin-polarised, 12 steps): 7.3 min on 16 vCPUs (Intel Xeon).", "Our DFT code, r²SCAN single point with band energies, 3 runs (36 atoms, 36 k-points, spin-polarised): from 73 s (bands at 17 k-points) to 2.2 min (bands at 71 k-points) on 16 vCPUs (AMD EPYC), summing to 4.8 min.", "Our DFT code, B3LYP single point with band energies (36 atoms, 4 k-points, bands at 1 k-point, spin-polarised): 2.1 min on 32 vCPUs (Intel Xeon).", "Together these used 18 vCPU-hours."]}}